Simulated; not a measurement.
{"formula": "Pd2Ga", "space_group": "P6_3/mmc", "property": "relaxed structure and formation energy", "method": {"name": "r²SCAN", "program": "dft", "known_error": "On alloys and other crystals with few anions or none in our tests, it missed measured formation enthalpies by 0.05 eV per atom and volumes by 1.5% on average. Its competing phases and elements may have used any of our builds. Put on one zero, their energies agreed within 0.13 meV per atom in nine of ten, but about one magnetic run in fifty ended in another state."}, "notes": ["A learned potential took the relaxation's first steps, and DFT finished it. No distortion of lower symmetry was looked for, except any that an order of spins or orbitals brings, so the crystal may be unstable against one.", "The hull is built from a list of measured and predicted phases of these elements, in the same method. Most of those were relaxed by a learned potential and then loosely by DFT, which in a few left the potential's cell as it was.", "In our tests the cohesive energies of 22 transition metals missed by 0.4 eV per atom on average, and a compound carries its elements' errors in proportion.", "The states at the Fermi level are averaged over about 0.1 eV.", "A label such as Pd1 counts that element's sites, in the structure's order.", "The formation energy is relative to fcc Pd (ferromagnetic in r²SCAN, unlike the real metal; the moments lower that metal by about 10 meV per Pd atom) and α-Ga."], "structure": {"cell": {"a": 4.291, "c": 5.519}, "sites": [["Pd", "2a", 0, 0, 0], ["Pd", "2c", "1/3", "2/3", 0.25], ["Ga", "2d", "1/3", "2/3", 0.75]], "relaxed_in": "r²SCAN", "before_relaxation": {"source": "a calculated one from the Alexandria database", "space_group": "P6_3/mmc", "cell": {"a": 4.334, "c": 5.578}, "sites": [["Pd", "2a", 0, 0, 0], ["Pd", "2c", "1/3", "2/3", 0.25], ["Ga", "2d", "1/3", "2/3", 0.75]]}}, "values": {"formation_energy_eV_per_atom": -0.591, "energy_above_hull_meV_per_atom": 54, "cohesive_energy_eV_per_atom": 4.27, "band_gap_eV": 0.0, "states_at_fermi_level_per_eV_per_atom": 0.23, "unenhanced_sommerfeld_coefficient_mJ_per_K2_per_mol_of_atoms": 0.54, "density_g_per_cm3": 10.67, "volume_Å3_per_atom": 14.66, "magnetic_order": "none", "dimensions_of_bonding": 3, "is_polar": false, "nearest_neighbours_Å": {"Pd–Ga": 2.48, "Pd–Pd": 2.76}, "neighbours": {"Pd1": "8 Pd (2 at 2.76 and 6 at 2.84 Å) and 6 Ga at 2.84 Å", "Pd2": "5 Ga (3 at 2.48 and 2 at 2.76 Å) and 6 Pd at 2.84 Å", "Ga": "11 Pd (3 at 2.48, 2 at 2.76 and 6 at 2.84 Å)"}, "shortest_distances_of_other_pairs_Å": {"Ga–Ga": 3.71}, "lowest_mixture_of_other_formulas": [{"formula": "Pd7Ga3", "space_group": "C2/m", "share_of_atoms": 0.556, "formation_energy_eV_per_atom": -0.591, "structure_is_from": "the Materials Project"}, {"formula": "Pd5Ga3", "space_group": "Pbam", "share_of_atoms": 0.444, "formation_energy_eV_per_atom": -0.634, "structure_is_from": "the Materials Project"}], "energy_above_that_mixture_meV_per_atom": 20}, "measured": ["Measured on GaPd2 (Pnma): formation enthalpy -193 kJ/mol, or -0.667 eV per atom (give or take 0.021, by high-temperature direct synthesis calorimetry).", "Measured on GaPd2 (Pnma): formation enthalpy -193.2 kJ/mol (powder, direct synthesis calorimetry).", "Measured on GaPd2 (Pnma): volume 14.54 Å³/atom (diffraction).", "Measured on GaPd2 (Pnma): volume 14.43 Å³/atom (295 K, diffraction)."], "notes_on_the_results": {"notes": ["The crystal lies 54 meV per atom above another structure of this formula, a measured one (COD 8102983) in space group Pnma. That structure has a formation energy of −0.645 eV per atom and 14.6 Å³ per atom, and is listed with 12 atoms in its primitive cell. On its own mesh of k-points, that structure's gap is zero in r²SCAN.", "The relaxed crystal is itself among the listed phases, one built by analogy with a form of Ni₂Ga.", "No lower state came from starting with parallel spins."]}, "run_times": {"relaxation_and_ground_state": ["The learned potential PET-MAD, first guess at the structure, which DFT may not use (6 atoms): 12 s on 4 vCPUs (AMD EPYC).", "r²SCAN single point, 5 runs (6 atoms): from 6 s (448 k-points, light settings) to 12 s (1,296 k-points) on 4 vCPUs (Intel Xeon), summing to 45 s.", "r²SCAN relaxation (6 atoms, 567 k-points, 6 steps): 18 s on 4 vCPUs (Intel Xeon).", "r²SCAN relaxation (6 atoms, 1,296 k-points, 4 steps): 4 s on 16 vCPUs (AMD EPYC).", "r²SCAN single point with band energies (6 atoms, 567 k-points, bands at 201 k-points): 21 s on 4 vCPUs (Intel Xeon).", "Together these used 7.5 vCPU-minutes."]}}